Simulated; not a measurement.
{"formula": "CsFeF3", "space_group": "C2/c", "property": "band gap", "method": {"name": "HSE06, without phonons or spin–orbit coupling", "program": "dft", "known_error": "In our tests on 44 magnetic insulators of 3d metals, HSE06 missed the measured gap, mostly an edge of absorption, by 0.7 eV on average, and was usually too wide."}, "notes": ["The least direct gap is taken within one spin.", "Excitations within a partly filled d shell can absorb light far below this gap.", "Coordinates of k are in the reciprocal axes of the conventional cell.", "The remaining notes are on the crystal's structure and ground state.", "r²SCAN+U can choose the wrong magnetic order, or give one to a crystal that really has none.", "With a U, an order of the d orbitals can distort a crystal far more than it really does."], "values": {"band_gap_eV": 4.05, "gap_type": "indirect, but nearly direct", "valence_top_at": "zone-boundary point k = (0, 1, 0)", "conduction_bottom_at": "Γ", "least_direct_gap_eV": 4.07, "least_direct_gap_at": "Γ", "sizes_of_the_largest_moments_within_atomic_spheres_μB": {"Fe": 3.47}}, "structure": {"cell": {"a": 6.135, "b": 10.73, "c": 14.889, "beta": 90.57}, "sites": [["Cs", "4e", 0, 0.0062, 0.25], ["Cs", "8f", 0.0036, 0.3315, 0.5962], ["Fe", "4a", 0, 0, 0], ["Fe", "8f", 0.0025, 0.3375, 0.1522], ["F", "4e", 0, 0.4827, 0.25], ["F", "8f", 0.0031, 0.1682, 0.0777], ["F", "8f", 0.2144, 0.2673, 0.2443], ["F", "8f", 0.2371, 0.0791, 0.9249], ["F", "8f", 0.2391, 0.4151, 0.419]], "relaxed_in": "r²SCAN+U (U = 2.5 eV on Fe)", "starting_structure": "a measured one from the Crystallography Open Database"}, "ground_state": {"method": "r²SCAN+U", "program": "dft", "energy_above_hull_meV_per_atom": 0, "band_gap_eV": 3.35, "magnetic_order": "ferrimagnetic"}, "notes_on_the_results": {"notes": ["Both edges belong to the minority spin.", "The remaining notes are on the crystal's structure and ground state.", "The crystal's relaxation began in space group P6_3/mmc with 30 atoms in the primitive cell, and didn't keep that symmetry."]}, "run_times": {"this_property": ["HSE06 single point with band energies (30 atoms, 12 k-points, bands at 4 k-points, spin-polarised): 2.0 min on 16 vCPUs (AMD EPYC)."]}}